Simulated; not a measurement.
{"formula": "InGa3N4", "space_group": "Cm", "property": "orbital make-up of the electronic states", "method": {"name": "r²SCAN, with Löwdin's projections of the states", "program": "our DFT code", "known_error": "In our tests on 61 crystals, our DFT code and VASP agreed within 0.05 eV on a centre and 1 point on a share nine times in ten, but another choice of orbitals often changes a share by 10 to 60% of itself, and typically moves a centre by 0.1 eV, or by 0.3 for an early metal's d and 0.7 for a metal's p."}, "notes": ["Our DFT code projects the states on free atoms' orbitals, made orthogonal by Löwdin's method, and our own script averages over energy, so counts and shares are approximate.", "A shell's centre is the mean energy of the middle 80% of its filled states, over all its element's atoms, and its marks are the means around their 10% and 90% points. Its count includes its share of the bonds, so a formally empty shell has one too.", "What a shell has below the lowest energy that is counted, as in the 2s bands of N, O and F, is left out, so its count can be short.", "Energies are from the valence-band top, and states are counted down to −12 eV, or −17 for In 5s and Ga 4s. A shell may have gaps between its marks, so its centre is a mean and needn't be a level. Weight in a distant band can pull a mark far out, and the centre too.", "The shares of the highest filled and the lowest empty state are means over any states that are degenerate with them. Those within 0.3 eV can differ, since a flatter band nearby can outweigh that state.", "These states are calculated without spin–orbit coupling, which would split In 5p.", "The remaining notes are on the crystal's structure and ground state.", "The gap in r²SCAN is typically 20 to 30% too narrow, by our tests."], "caution": "Some of these results are doubtful; see the notes after them.", "structure": {"cell": {"a": 12.063, "b": 3.266, "c": 5.681, "beta": 117.8}, "sites": [["In", "2a", 0, 0, 0], ["Ga", "2a", 0.2459, 0, 0.5812], ["Ga", "2a", 0.4981, 0, 0.5038], ["Ga", "2a", 0.7542, 0, 0.0913], ["N", "2a", 0.1994, 0, 0.1997], ["N", "2a", 0.4265, 0, 0.7427], ["N", "2a", 0.6864, 0, 0.6925], ["N", "2a", 0.9374, 0, 0.2919]], "relaxed_in": "r²SCAN", "starting_structure": "an ordered model of a disordered alloy, made by putting other elements into a structure from the Materials Project or the Crystallography Open Database and relaxing it with the learned potential PET-OMat"}, "values": {"filled_shells": {"In 5s": {"electrons_per_atom": 0.7, "centre_eV": -6.04, "lower_mark_eV": -15.0, "upper_mark_eV": -2.6}, "In 5p": {"electrons_per_atom": 1.0, "centre_eV": -3.14, "lower_mark_eV": -8.4, "upper_mark_eV": -1.0}, "Ga 4s": {"electrons_per_atom": 0.8, "centre_eV": -7.23, "lower_mark_eV": -15.7, "upper_mark_eV": -3.4}, "Ga 4p": {"electrons_per_atom": 0.9, "centre_eV": -3.38, "lower_mark_eV": -7.1, "upper_mark_eV": -1.5}, "N 2p": {"electrons_per_atom": 4.2, "centre_eV": -2.78, "lower_mark_eV": -5.8, "upper_mark_eV": -0.9}}, "shares_within_0.3_eV_of_the_valence_band_top_percent": {"N 2p": 91, "In 5p": 3, "Ga 4p": 1, "the rest": 5}, "shares_within_0.3_eV_of_the_conduction_band_bottom_percent": {"Ga 4s": 32, "In 5s": 15, "N 2p": 10, "Ga 4p": 2, "In 5p": 1, "the rest": 38}, "shares_of_the_highest_filled_state_percent": {"N 2p": 94, "In 5p": 1, "the rest": 5}, "shares_of_the_lowest_empty_state_percent": {"Ga 4s": 38, "In 5s": 17, "N 2p": 2, "the rest": 42}}, "ground_state": {"method": "r²SCAN", "program": "our DFT code", "energy_above_hull_meV_per_atom": 55, "magnetic_order": "none"}, "notes_on_the_results": {"notes": ["The rest of the states lies in shells that aren't named, such as most elements' outer s, or in no orbital, as between the atoms. At the lowest empty state it is so large that the named shells are a poor description."]}, "run_times": {"this_property": ["Our DFT code, r²SCAN single point with density of states (8 atoms, 320 k-points, 3,564-point k-mesh for the density of states): 30 s on 16 vCPUs (AMD EPYC)."]}}